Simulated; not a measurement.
{"formula": "Sr(BrO3)2", "space_group": "Cc", "property": "Raman spectrum", "method": {"name": "harmonic modes at Γ, from force constants, Born charges and Raman tensors by perturbation theory in r²SCAN, with Placzek's formula for a powder's areas at 532 nm and 300 K, off resonance", "program": "The DFT code, with our own scripts for the modes, their symmetries and their areas", "known_error": "In our tests on 40 insulators, half of 110 measured Raman lines were met within 1.4%, and nine in ten within 7%; the line of largest area was the one that is measured strongest in 8 of 10 crystals (whose spectra we took from memory), and no efficiency was set against a measured one."}, "notes": ["Strongest means of largest area. Widths aren't calculated, and a narrow line may stand taller.", "Only a few kinds of bond are examined in naming a mode's motion, so it may also stretch others.", "Stability away from Γ wasn't calculated.", "The remaining notes are on the crystal's structure and ground state.", "The gap in r²SCAN is typically 20 to 30% too narrow, by our tests."], "caution": "Some of these results are doubtful; see the notes after them.", "structure": {"cell": {"a": 7.591, "b": 11.775, "c": 7.435, "beta": 120.22}, "sites": [["Sr", "4a", 0, 0.1243, 0], ["Br", "4a", 0.0321, 0.4371, 0.9703], ["Br", "4a", 0.0914, 0.1855, 0.5447], ["O", "4a", 0.0297, 0.0815, 0.3709], ["O", "4a", 0.148, 0.1139, 0.7583], ["O", "4a", 0.1669, 0.4684, 0.4272], ["O", "4a", 0.1986, 0.3335, 0.1037], ["O", "4a", 0.3176, 0.2255, 0.5869], ["O", "4a", 0.3896, 0.1243, 0.2404]], "relaxed_in": "r²SCAN", "starting_structure": "a calculated one from the Materials Project"}, "values": {"lines_allowed_by_symmetry": 51, "strongest_line_cm-1": 838, "strongest_line_percent_of_area": 14, "strongest_line_efficiency_1e-9_per_cm_per_sr": 120, "total_efficiency_1e-9_per_cm_per_sr": 850, "lines": [{"frequency_cm-1": 8, "symmetry": "A″", "area_percent_of_strongest": null, "kinetic_energy_and_motion": "O 38%, Sr 36%, Br 26%"}, {"frequency_cm-1": 50, "symmetry": "A″", "area_percent_of_strongest": 12, "kinetic_energy_and_motion": "Br 50%, O 42%; shifts BrO₃ groups"}, {"frequency_cm-1": 64, "symmetry": "A″", "area_percent_of_strongest": 24, "kinetic_energy_and_motion": "O 64%, Br 34%"}, {"frequency_cm-1": 66, "symmetry": "A′", "area_percent_of_strongest": 23, "kinetic_energy_and_motion": "O 78%, Br 21%; turns BrO₃ groups"}, {"frequency_cm-1": 75, "symmetry": "A′", "area_percent_of_strongest": 5, "kinetic_energy_and_motion": "Br 43%, O 33%, Sr 23%; shifts BrO₃ groups"}, {"frequency_cm-1": 83, "symmetry": "A′", "area_percent_of_strongest": 3, "kinetic_energy_and_motion": "Br 49%, O 31%, Sr 21%; shifts BrO₃ groups"}, {"frequency_cm-1": 90, "symmetry": "A″", "area_percent_of_strongest": 9, "kinetic_energy_and_motion": "Br 40%, O 34%, Sr 27%"}, {"frequency_cm-1": 91, "symmetry": "A′", "area_percent_of_strongest": 6, "kinetic_energy_and_motion": "Sr 57%, Br 22%, O 21%"}, {"frequency_cm-1": 99, "symmetry": "A″", "area_percent_of_strongest": 6, "kinetic_energy_and_motion": "O 55%, Br 41%; shifts BrO₃ groups"}, {"frequency_cm-1": 106, "symmetry": "A′", "area_percent_of_strongest": 7, "kinetic_energy_and_motion": "O 67%, Br 28%; shifts BrO₃ groups"}, {"frequency_cm-1": 114, "symmetry": "A″", "area_percent_of_strongest": "<1", "kinetic_energy_and_motion": "Br 54%, O 33%; shifts BrO₃ groups"}, {"frequency_cm-1": 121, "symmetry": "A′", "area_percent_of_strongest": 6, "kinetic_energy_and_motion": "O 53%, Br 29%, Sr 18%"}, {"frequency_cm-1": 125, "symmetry": "A″", "area_percent_of_strongest": 5, "kinetic_energy_and_motion": "Br 39%, Sr 37%, O 24%"}, {"frequency_cm-1": 127, "symmetry": "A′", "area_percent_of_strongest": 11, "kinetic_energy_and_motion": "O 79%; turns BrO₃ groups"}, {"frequency_cm-1": 132, "symmetry": "A′", "area_percent_of_strongest": 20, "kinetic_energy_and_motion": "O 64%, Br 29%; turns BrO₃ groups"}, {"frequency_cm-1": 135, "symmetry": "A″", "area_percent_of_strongest": 2, "kinetic_energy_and_motion": "O 53%, Br 24%, Sr 23%"}, {"frequency_cm-1": 137, "symmetry": "A″", "area_percent_of_strongest": "<1", "kinetic_energy_and_motion": "O 69%, Sr 27%; turns BrO₃ groups"}, {"frequency_cm-1": 143, "symmetry": "A′", "area_percent_of_strongest": 5, "kinetic_energy_and_motion": "O 43%, Sr 29%, Br 28%"}, {"frequency_cm-1": 148, "symmetry": "A″", "area_percent_of_strongest": 5, "kinetic_energy_and_motion": "Sr 38%, Br 33%, O 29%"}, {"frequency_cm-1": 150, "symmetry": "A′", "area_percent_of_strongest": 4, "kinetic_energy_and_motion": "O 53%, Br 26%, Sr 21%"}, {"frequency_cm-1": 161, "symmetry": "A″", "area_percent_of_strongest": 5, "kinetic_energy_and_motion": "O 54%, Sr 43%"}, {"frequency_cm-1": 162, "symmetry": "A′", "area_percent_of_strongest": 7, "kinetic_energy_and_motion": "O 65%, Br 23%; turns BrO₃ groups"}, {"frequency_cm-1": 171, "symmetry": "A″", "area_percent_of_strongest": 3, "kinetic_energy_and_motion": "O 93%; turns BrO₃ groups"}, {"frequency_cm-1": 180, "symmetry": "A″", "area_percent_of_strongest": 6, "kinetic_energy_and_motion": "O 95%; turns BrO₃ groups"}, {"frequency_cm-1": 181, "symmetry": "A′", "area_percent_of_strongest": 6, "kinetic_energy_and_motion": "O 71%, Sr 18%; turns BrO₃ groups"}, {"frequency_cm-1": 191, "symmetry": "A″", "area_percent_of_strongest": 4, "kinetic_energy_and_motion": "O 82%; turns BrO₃ groups"}, {"frequency_cm-1": 217, "symmetry": "A′", "area_percent_of_strongest": 5, "kinetic_energy_and_motion": "O 69%, Sr 23%"}, {"frequency_cm-1": 349, "symmetry": "A″", "area_percent_of_strongest": 6, "kinetic_energy_and_motion": "O 86%; bends BrO₃ groups"}, {"frequency_cm-1": 352, "symmetry": "A′", "area_percent_of_strongest": 22, "kinetic_energy_and_motion": "O 88%; bends BrO₃ groups"}, {"frequency_cm-1": 362, "symmetry": "A″", "area_percent_of_strongest": 13, "kinetic_energy_and_motion": "O 89%; bends BrO₃ groups"}, {"frequency_cm-1": 364, "symmetry": "A′", "area_percent_of_strongest": 24, "kinetic_energy_and_motion": "O 91%; bends BrO₃ groups"}, {"frequency_cm-1": 375, "symmetry": "A′", "area_percent_of_strongest": 23, "kinetic_energy_and_motion": "O 86%; bends BrO₃ groups"}, {"frequency_cm-1": 380, "symmetry": "A″", "area_percent_of_strongest": 4, "kinetic_energy_and_motion": "O 85%; bends BrO₃ groups"}, {"frequency_cm-1": 395, "symmetry": "A′", "area_percent_of_strongest": 8, "kinetic_energy_and_motion": "O 91%; bends BrO₃ groups"}, {"frequency_cm-1": 397, "symmetry": "A″", "area_percent_of_strongest": 7, "kinetic_energy_and_motion": "O 89%; bends BrO₃ groups"}, {"frequency_cm-1": 430, "symmetry": "A′", "area_percent_of_strongest": 12, "kinetic_energy_and_motion": "O 78%, Br 22%; bends BrO₃ groups"}, {"frequency_cm-1": 443, "symmetry": "A″", "area_percent_of_strongest": 4, "kinetic_energy_and_motion": "O 77%, Br 23%; bends BrO₃ groups"}, {"frequency_cm-1": 449, "symmetry": "A′", "area_percent_of_strongest": 8, "kinetic_energy_and_motion": "O 79%, Br 21%; bends BrO₃ groups"}, {"frequency_cm-1": 452, "symmetry": "A″", "area_percent_of_strongest": 3, "kinetic_energy_and_motion": "O 79%, Br 21%; bends BrO₃ groups"}, {"frequency_cm-1": 750, "symmetry": "A′", "area_percent_of_strongest": 23, "kinetic_energy_and_motion": "O 80%, Br 20%; stretches Br–O antisymmetrically"}, {"frequency_cm-1": 763, "symmetry": "A″", "area_percent_of_strongest": 20, "kinetic_energy_and_motion": "O 83%, Br 17%; stretches Br–O"}, {"frequency_cm-1": 773, "symmetry": "A′", "area_percent_of_strongest": 11, "kinetic_energy_and_motion": "O 81%, Br 19%; stretches Br–O antisymmetrically"}, {"frequency_cm-1": 789, "symmetry": "A″", "area_percent_of_strongest": 14, "kinetic_energy_and_motion": "O 82%, Br 18%; stretches Br–O antisymmetrically"}, {"frequency_cm-1": 808, "symmetry": "A′", "area_percent_of_strongest": 41, "kinetic_energy_and_motion": "O 83%, Br 17%; stretches Br–O"}, {"frequency_cm-1": 809, "symmetry": "A″", "area_percent_of_strongest": 11, "kinetic_energy_and_motion": "O 81%, Br 19%; stretches Br–O antisymmetrically"}, {"frequency_cm-1": 821, "symmetry": "A′", "area_percent_of_strongest": 39, "kinetic_energy_and_motion": "O 81%, Br 19%; stretches Br–O antisymmetrically"}, {"frequency_cm-1": 824, "symmetry": "A″", "area_percent_of_strongest": 22, "kinetic_energy_and_motion": "O 82%, Br 18%; stretches Br–O antisymmetrically"}, {"frequency_cm-1": 838, "symmetry": "A′", "area_percent_of_strongest": 100, "kinetic_energy_and_motion": "O 87%; stretches Br–O"}, {"frequency_cm-1": 842, "symmetry": "A′", "area_percent_of_strongest": 89, "kinetic_energy_and_motion": "O 91%; stretches Br–O symmetrically"}, {"frequency_cm-1": 848, "symmetry": "A″", "area_percent_of_strongest": 13, "kinetic_energy_and_motion": "O 88%; stretches Br–O"}, {"frequency_cm-1": 850, "symmetry": "A″", "area_percent_of_strongest": 27, "kinetic_energy_and_motion": "O 87%; stretches Br–O"}], "optical_modes_by_where_symmetry_allows_them": {"Raman and infrared": "25A′ + 26A″"}, "mean_electronic_permittivity": 2.89}, "ground_state": {"method": "r²SCAN", "program": "dft", "energy_above_hull_meV_per_atom": 98, "magnetic_order": "none"}, "notes_on_the_results": {"notes": ["Its lines under 50 cm⁻¹ aren't counted among the strongest, in the shares or in the efficiencies. They lie close to the laser's own line, and their areas go nearly as the inverse square of an unsure frequency. As calculated, and in percent of the strongest line above 50 cm⁻¹, the area is 89 at 8 cm⁻¹.", "The line at 842 cm⁻¹ is 89% as strong as the strongest, so a small error could make them change places.", "In the vibration at 838 cm⁻¹, with the largest move of an atom taken as 0.1 Å, the first-order changes of length include 0.00 to +0.12 Å for Br–O (1.65 to 1.68 Å long, and changing most at 1.65) and −0.09 to 0.00 Å for Sr–O (2.52 to 2.79 Å long, and changing most at 2.55).", "For the three strongest lines above 50 cm⁻¹, the sites with at least 15% of the kinetic energy are: O3 (74%) in the A′ line at 838 cm⁻¹; O5 (39%) and O2 (37%) in the A′ line at 842 cm⁻¹; O6 (58%) in the A′ line at 808 cm⁻¹. An element's sites are numbered in the structure's order.", "The lowest frequency is too near zero to tell whether the crystal would distort, since for such a vibration a real one under 20 cm⁻¹ can't be told from an imaginary one.", "The polar mode at 8 cm⁻¹ is so soft that a small error in the forces would move it far.", "Polar modes are given at their transverse frequencies, with only the Raman area that is scattered within about 15 cm⁻¹ of those. Their longitudinal and oblique waves scatter at other frequencies, up to 874 cm⁻¹, and are left out of the lines, the total and the shares."]}, "run_times": {"this_property": ["r²SCAN DFPT Γ-point phonons, permittivity and Born charges with their ground state (18 atoms, 36 k-points, further k-points of its own for the field's response): 44 s on 16 vCPUs (AMD EPYC).", "r²SCAN DFPT Raman tensors and χ⁽²⁾ with their ground state (18 atoms, 3×3×3 k-mesh, further k-points of its own for the field's response): 1.9 min on 16 vCPUs (Intel Xeon).", "Together these used 42 vCPU-minutes."]}}